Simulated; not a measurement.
{"material": "amorphous SiO₂/largely crystalline HfO₂ with an oxide layer of B, at 3.6×10¹⁴ cations/cm²", "family": "thinner and thicker dipole layers between amorphous silica and largely crystalline hafnia", "design": {"dopant": "B", "codopant": null, "share": 50, "cations": 4}, "added_cations_1e14_per_cm2": {"B": 3.63}, "method": "Learned potentials made this structure. NEP89 quenched the two films, and PET-MAD relaxed them, and then, with every mass set to 25 u, melted the middle of the stack at 5000 K, held it at 3200 K for 4.5 ps, cooled it to 1400 K in 9 ps and then to 100 K, and relaxed it. r²SCAN at 500 eV (PAW, Γ point, dipole correction) then relaxed it for up to 12 steps, towards 0.12 eV/Å. Atoms tagged 0 stayed where the potentials put them, and those tagged 2 moved as one body. The undoped stacks' and crystalline oxides' values were calculated beforehand in the DFT code, with the same PAW files. A threshold shift is the vacuum step of a blank, which is the same stack with a layer of HfO₂, less this stack's. The blank's layer has as many cations as this one. What HSE06 adds to the blank is taken from a blank with eight. No cell was tested for whether bonds still join the silica to the hafnia.", "check_against_measurements": "At this dose the method failed its check. With La, Al and Y, mean shifts from the blank were 0.165 V off, where predicting no shift gives 0.166, though the three came out in the measured order. From the stack with no layer, which wasn't the check's zero, they were 0.05 V off. The measured values were interpolated or scaled from other doses, and the other elements and quantities are unchecked at this one. No measured shift was compared for B.", "limits": "There is no silicon channel, gate metal or fixed charge, and the layer was put at the interface by hand. The potentials have no explicit long-range electrostatics. PET-MAD's energies favour large dipoles more than r²SCAN's do, so it probably exaggerates differences between layers. The slab's free faces can set its gap. The melt's height is fixed by an assumed volume for each oxide, which the added thickness mostly repeats.", "note": "This is one small glass. Its step scatters from glass to glass by 0.6 to 1.2 V, depending on the layer, so only the mean of many is a prediction. A state's shares are as the DFT code divides it among the atoms, and another division would give other shares.", "zero_of_the_shifts": "The blank only adds HfO₂ to HfO₂, which should shift nothing, yet its vacuum step lies 0.21 ± 0.05 V from that of the stack with no layer, for an unknown cause. So the zero of these shifts is unsure by about that much, and those from the blank were mostly more negative than the measured ones. This layer's mean shift is negative from the blank and positive from the stack with no layer, so the calculation doesn't show which way it moves a threshold.", "threshold_shift_of_all_cells_V": {"mean": -0.098, "standard_error": 0.08, "cells": 127, "mean_from_the_stack_with_no_layer": 0.111}, "r2SCAN": {"vacuum_step_hafnia_less_silica_eV": -1.266, "slab_gap_eV": 4.223, "highest_filled_state_shares": {"O": 0.93, "Si": 0.07, "Hf": 0.0, "B": 0.0}, "lowest_empty_state_shares": {"O": 0.4, "Si": 0.0, "Hf": 0.6, "B": 0.0}, "threshold_shift_V": -0.245, "largest_force_left_eV_per_angstrom": 0.063, "dopants": {"B": {"effective_coordination_number": 2.97, "oxygen_bond_angstrom": 1.374, "share_of_its_oxygens_on_Si": 0.17, "share_of_its_oxygens_on_Hf": 0.83}}, "Si_O_Si_bridges": 45, "oxygens_on_one_Si": 5, "O_O_bonds": 0}, "structure_from_the_learned_potentials": {"cell_angstrom": [10.5, 10.5, 28.0], "elements": "O O O O O O Si O Si Si Si O O O O O Si Si Si O O O O O O Si Si Si O O O Si O O O O Si O O O O Si O O O O Si Si O O Si Si O O Si O O O O O Si Si Si Si O O O Si O O O Si O O Hf O O Hf O Hf O O O Hf O Hf O O O O Hf O Hf Hf Hf Hf O O O O O O Hf O O O Hf O Hf O O O O Hf O O Hf Hf O O O Hf O O Hf O Hf O O O Hf Hf O O O Hf Hf O O O O Hf O O B B B O O O O B O O", "tags": "1011100110110100010100100110001000010111100100001000111100111110010101012111221222212211122121112112112221111211222212122112211221112212211122211111111111", "positions_angstrom": [[7.64, 2.572, 10.002], [5.072, 6.774, 6.646], [3.924, 3.824, 10.637], [8.07, 4.361, 11.9], [1.28, 8.079, 12.081], [7.881, 7.636, 6.308], [1.552, 8.604, 6.651], [5.93, 8.277, 11.085], [4.401, 4.964, 9.769], [4.148, 9.952, 6.484], [8.413, 0.128, 11.793], [1.187, 6.467, 10.073], [2.979, 3.093, 6.553], [3.68, 1.85, 12.752], [3.766, 5.393, 8.376], [9.77, 1.144, 8.74], [4.413, 2.364, 6.784], [5.884, 9.044, 12.529], [8.202, 1.289, 9.144], [5.641, 5.92, 10.043], [1.189, 4.68, 8.135], [5.832, 3.13, 6.476], [1.901, 0.056, 12.28], [2.469, 7.542, 7.516], [9.342, 5.638, 5.587], [1.063, 6.525, 11.707], [3.458, 0.443, 12.038], [9.357, 4.074, 6.034], [6.7, 7.83, 8.5], [0.802, 9.751, 7.514], [10.051, 6.099, 12.139], [0.252, 5.694, 8.996], [4.373, 0.968, 5.936], [9.897, 6.681, 7.995], [2.63, 5.498, 6.052], [8.004, 6.75, 10.618], [3.447, 0.871, 8.938], [8.58, 1.696, 12.206], [0.714, 9.794, 10.054], [6.152, 2.688, 12.344], [1.093, 2.861, 16.499], [7.42, 2.819, 6.756], [1.883, 1.278, 8.754], [4.365, 4.298, 13.484], [0.444, 3.66, 5.946], [4.423, 2.023, 8.373], [1.805, 4.212, 6.678], [0.62, 0.262, 8.754], [7.166, 10.032, 12.601], [3.784, 10.035, 8.076], [9.432, 7.019, 6.455], [6.34, 7.835, 6.922], [4.477, 9.83, 12.635], [9.681, 4.858, 9.878], [6.586, 7.25, 10.031], [2.168, 3.617, 14.42], [8.34, 2.939, 5.348], [7.462, 1.465, 7.69], [2.146, 5.5, 12.352], [3.775, 0.533, 10.46], [4.884, 2.733, 13.365], [8.911, 5.508, 11.15], [2.879, 4.92, 13.686], [3.541, 6.37, 7.101], [8.438, 3.956, 7.432], [8.009, 0.036, 10.183], [2.795, 9.296, 5.778], [7.576, 2.846, 11.622], [5.598, 9.187, 6.358], [9.782, 9.861, 12.184], [0.24, 7.899, 5.912], [0.79, 9.565, 11.656], [7.802, 3.144, 20.634], [3.966, 3.249, 17.083], [1.741, 6.389, 18.743], [6.103, 5.797, 15.707], [7.801, 10.145, 20.634], [3.963, 1.39, 21.131], [8.901, 1.353, 18.999], [1.298, 6.64, 22.226], [7.846, 1.392, 22.591], [10.33, 6.642, 20.832], [10.329, 3.141, 20.834], [7.598, 3.083, 18.488], [2.593, 4.89, 22.602], [1.298, 3.14, 22.226], [1.339, 8.381, 18.582], [6.496, 3.721, 16.718], [1.023, 4.472, 18.632], [7.845, 4.892, 22.589], [6.553, 3.139, 22.221], [6.375, 8.325, 18.771], [9.215, 4.891, 21.118], [2.541, 3.025, 18.527], [4.763, 5.165, 17.287], [7.55, 10.085, 18.344], [0.152, 1.39, 22.647], [3.96, 8.574, 18.972], [6.279, 9.97, 16.579], [5.406, 1.389, 22.652], [5.262, 2.032, 14.787], [6.035, 8.131, 13.858], [1.299, 10.139, 22.227], [0.151, 4.891, 22.648], [2.552, 6.643, 20.645], [8.973, 8.483, 18.972], [10.091, 4.585, 17.143], [10.258, 6.53, 17.839], [5.046, 1.399, 16.648], [10.328, 10.14, 20.835], [1.232, 1.422, 18.769], [3.619, 0.112, 16.801], [5.076, 10.14, 20.839], [6.552, 6.639, 22.22], [2.593, 1.393, 22.603], [5.405, 8.389, 22.652], [6.354, 8.102, 15.788], [9.216, 1.39, 21.119], [9.034, 10.241, 16.98], [2.55, 3.144, 20.643], [7.803, 6.644, 20.634], [7.968, 6.646, 18.446], [2.872, 6.226, 14.666], [2.593, 8.392, 22.6], [3.965, 8.39, 21.129], [8.119, 7.833, 16.642], [10.342, 8.501, 17.115], [5.405, 4.89, 22.652], [7.845, 8.391, 22.588], [6.45, 1.426, 18.224], [2.503, 10.206, 18.389], [10.296, 1.284, 17.409], [0.151, 8.389, 22.648], [5.076, 3.14, 20.839], [6.291, 5.426, 18.534], [6.552, 10.139, 22.221], [9.216, 8.39, 21.118], [0.995, 10.206, 16.915], [8.824, 4.78, 19.003], [4.925, 7.454, 17.13], [5.077, 6.639, 20.837], [3.963, 4.89, 21.13], [2.55, 10.146, 20.644], [3.552, 4.972, 19.009], [1.214, 3.717, 15.362], [2.151, 6.702, 15.747], [5.078, 8.146, 18.32], [1.144, 7.596, 15.776], [0.365, 4.776, 15.338], [8.27, 5.326, 16.518], [9.006, 2.861, 17.043], [7.024, 4.902, 16.193], [3.738, 1.4, 19.034], [2.658, 6.142, 16.953]]}, "structure_after_r2SCAN": {"cell_angstrom": [10.5, 10.5, 28.0], "elements": "O O O O O O Si O Si Si Si O O O O O Si Si Si O O O O O O Si Si Si O O O Si O O O O Si O O O O Si O O O O Si Si O O Si Si O O Si O O O O O Si Si Si Si O O O Si O O O Si O O Hf O O Hf O Hf O O O Hf O Hf O O O O Hf O Hf Hf Hf Hf O O O O O O Hf O O O Hf O Hf O O O O Hf O O Hf Hf O O O Hf O O Hf O Hf O O O Hf Hf O O O Hf Hf O O O O Hf O O B B B O O O O B O O", "tags": "1011100110110100010100100110001000010111100100001000111100111110010101012111221222212211122121112112112221111211222212122112211221112212211122211111111111", "positions_angstrom": [[7.639, 2.583, 9.987], [5.072, 6.774, 6.646], [3.925, 3.816, 10.614], [8.079, 4.388, 11.887], [1.254, 8.134, 12.072], [7.881, 7.636, 6.308], [1.552, 8.604, 6.651], [5.912, 8.356, 11.034], [4.388, 4.983, 9.778], [4.148, 9.952, 6.484], [8.393, 0.166, 11.794], [1.165, 6.525, 10.038], [2.979, 3.093, 6.553], [3.658, 1.933, 12.709], [3.766, 5.393, 8.376], [9.77, 1.144, 8.74], [4.413, 2.364, 6.784], [5.843, 9.113, 12.476], [8.202, 1.289, 9.144], [5.603, 5.961, 10.074], [1.189, 4.68, 8.135], [5.832, 3.13, 6.476], [1.869, 0.126, 12.278], [2.469, 7.542, 7.516], [9.342, 5.638, 5.587], [1.048, 6.591, 11.666], [3.426, 0.511, 12.031], [9.357, 4.074, 6.034], [6.7, 7.83, 8.5], [0.802, 9.751, 7.514], [10.049, 6.145, 12.114], [0.252, 5.694, 8.996], [4.373, 0.968, 5.936], [9.897, 6.681, 7.995], [2.63, 5.498, 6.052], [7.983, 6.773, 10.618], [3.447, 0.871, 8.938], [8.569, 1.735, 12.196], [0.689, 9.812, 10.062], [6.137, 2.749, 12.301], [1.011, 3.053, 16.364], [7.42, 2.819, 6.756], [1.883, 1.278, 8.754], [4.365, 4.413, 13.414], [0.444, 3.66, 5.946], [4.423, 2.023, 8.373], [1.805, 4.212, 6.678], [0.62, 0.262, 8.754], [7.13, 10.095, 12.591], [3.784, 10.035, 8.076], [9.432, 7.019, 6.455], [6.34, 7.835, 6.922], [4.442, 9.896, 12.626], [9.678, 4.871, 9.878], [6.564, 7.275, 10.034], [2.142, 3.767, 14.327], [8.34, 2.939, 5.348], [7.462, 1.465, 7.69], [2.167, 5.584, 12.252], [3.766, 0.542, 10.458], [4.857, 2.838, 13.303], [8.907, 5.54, 11.139], [2.884, 5.048, 13.606], [3.541, 6.37, 7.101], [8.438, 3.956, 7.432], [8.007, 0.045, 10.187], [2.795, 9.296, 5.778], [7.568, 2.882, 11.6], [5.598, 9.187, 6.358], [9.759, 9.902, 12.206], [0.24, 7.899, 5.912], [0.768, 9.621, 11.664], [7.709, 3.369, 20.491], [3.88, 3.464, 16.958], [1.64, 6.608, 18.608], [6.02, 6.013, 15.593], [7.708, 10.37, 20.492], [3.87, 1.616, 20.988], [8.828, 1.571, 18.859], [1.205, 6.865, 22.084], [7.753, 1.618, 22.448], [10.237, 6.867, 20.69], [10.236, 3.366, 20.692], [7.522, 3.308, 18.353], [2.5, 5.115, 22.46], [1.205, 3.365, 22.084], [1.237, 8.59, 18.429], [6.417, 3.945, 16.603], [0.928, 4.686, 18.483], [7.752, 5.117, 22.447], [6.46, 3.364, 22.078], [6.284, 8.546, 18.635], [9.122, 5.116, 20.976], [2.444, 3.24, 18.387], [4.674, 5.368, 17.164], [7.476, 10.306, 18.209], [0.059, 1.615, 22.504], [3.87, 8.793, 18.838], [6.176, 10.171, 16.478], [5.313, 1.614, 22.509], [5.227, 2.182, 14.738], [5.979, 8.17, 13.766], [1.206, 10.364, 22.084], [0.058, 5.116, 22.506], [2.459, 6.868, 20.502], [8.89, 8.704, 18.828], [10.013, 4.807, 16.977], [10.176, 6.749, 17.684], [4.945, 1.561, 16.591], [10.235, 10.365, 20.693], [1.148, 1.629, 18.62], [3.511, 0.286, 16.664], [4.983, 10.365, 20.696], [6.459, 6.864, 22.077], [2.5, 1.618, 22.461], [5.312, 8.614, 22.509], [6.275, 8.285, 15.688], [9.123, 1.616, 20.976], [8.939, 10.459, 16.833], [2.458, 3.37, 20.501], [7.71, 6.869, 20.491], [7.888, 6.859, 18.32], [2.837, 6.377, 14.556], [2.5, 8.617, 22.458], [3.872, 8.615, 20.987], [8.038, 8.043, 16.51], [10.257, 8.711, 16.939], [5.312, 5.115, 22.509], [7.752, 8.616, 22.446], [6.381, 1.645, 18.121], [2.393, 10.405, 18.242], [10.206, 1.495, 17.262], [0.058, 8.614, 22.506], [4.983, 3.365, 20.696], [6.204, 5.644, 18.414], [6.46, 10.364, 22.078], [9.123, 8.615, 20.976], [0.9, 10.409, 16.776], [8.75, 5.0, 18.866], [4.829, 7.657, 17.014], [4.984, 6.864, 20.695], [3.87, 5.115, 20.988], [2.458, 10.371, 20.502], [3.464, 5.189, 18.873], [1.154, 3.895, 15.231], [2.091, 6.892, 15.611], [4.99, 8.365, 18.189], [1.09, 7.793, 15.616], [0.309, 4.956, 15.169], [8.188, 5.547, 16.403], [8.93, 3.091, 16.916], [6.943, 5.121, 16.081], [3.665, 1.619, 18.871], [2.573, 6.351, 16.829]]}, "run_times": ["melt and quench of 2 cells with the learned potential PET-MAD, 64 runs (154 atoms): 2,157 to 5,452 s each on 4 vCPUs (AMD EPYC, Intel Xeon).", "r²SCAN relaxation, 128 runs (154 atoms): 102 to 802 s each on 16 vCPUs (AMD EPYC, Intel Xeon).", "HSE06 single point, 4 runs (154 atoms): 323 to 417 s each on 16 vCPUs (AMD EPYC)."]}